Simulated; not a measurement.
{"formula": "Ag2GeSiS4", "space_group": "Pmn2_1", "property": "spin–orbit splittings at the band edges", "method": {"name": "r²SCAN with spin–orbit coupling", "program": "dft", "known_error": "In our tests on 11 semiconductors with no atom heavier than tellurium, r²SCAN's split-off energies were typically 5% under the measured ones (in Carrier and Wei, arXiv:cond-mat/0403409), while its gaps are usually too narrow, and its spin splittings have had only one test against measurement (Sakano et al., arXiv:1205.3005)."}, "notes": ["The bands, and so the gap, were made self-consistent with spin–orbit coupling, with no atom moved.", "Coordinates of k are in the reciprocal axes of the conventional cell.", "The remaining notes are on the crystal's structure and ground state.", "r²SCAN puts Cu's and Ag's filled d levels too high, so such a compound's gap is typically 0.6 to 1.1 eV too narrow, and can close."], "structure": {"cell": {"a": 8.786, "b": 6.511, "c": 6.09}, "sites": [["Ag", "4b", 0.2518, 0.1948, 0], ["Ge", "2a", 0, 0.2856, 0.4673], ["Si", "2a", 0, 0.6555, 0.9978], ["S", "2a", 0, 0.3481, 0.8667], ["S", "2a", 0, 0.6392, 0.3556], ["S", "4b", 0.2039, 0.8063, 0.9109]], "relaxed_in": "r²SCAN", "starting_structure": "a calculated one from the Alexandria database"}, "values": {"r²SCAN_gap_without_the_coupling_eV": 2.02, "r²SCAN_gap_with_the_coupling_eV": 2.0, "valence_top_at": "near k = (0.46, 0.5, 0)", "conduction_bottom_at": "near k = (0, 0.48, 0.4)", "valence_spin_splitting_meV": 13, "conduction_spin_splitting_meV": 3}, "ground_state": {"method": "r²SCAN", "program": "dft", "energy_above_hull_meV_per_atom": 40, "magnetic_order": "none"}, "notes_on_the_results": {"notes": ["Without the coupling, neither edge is a threefold level that lies clear of the other bands, so no split-off energy is given.", "Spins at the valence edge: the band's two branches lie 13 meV apart. The edge lies 0.030 Å⁻¹ from the zone-boundary point k = (0.5, 0.5, 0), where time reversal makes them meet, and 15 meV higher than the band there. That is more than the splitting, so the edge has been moved by something else, and no linear coefficient describes it.", "Spins at the conduction edge: the band's two branches lie 2.6 meV apart. The edge lies 0.109 Å⁻¹ from the zone-boundary point k = (0, 0.5, 0.5), where time reversal makes them meet, and 115 meV lower than the band there. That is more than the splitting, so the edge has been moved by something else, and no linear coefficient describes it."]}, "run_times": {"this_property": ["r²SCAN+SOC single point with band energies (16 atoms, 36 k-points, with a search for the band edges over many further k-points): 94 s on 16 vCPUs (AMD EPYC)."]}}